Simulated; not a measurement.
{"formula": "Ce2Fe2O5S2", "space_group": "I4/mmm", "property": "effective masses", "method": {"name": "r²SCAN without spin–orbit coupling or phonons, as the bare bands' conductivity masses, averaged over each edge's carriers at 300 K", "program": "The DFT code and BoltzTraP2 26.3.1"}, "notes": ["A carrier's mass is the harmonic mean over directions.", "The distance to the next band is the least at one k-point, among the states within 0.1 eV of the edge.", "The moments are held in their order, which a real crystal may have lost at 300 K. Another order, even of nearly the same energy, can halve or double a heavy mass.", "Values are capped at 50 mₑ. A heavier mass is only rough, and the interpolation's noise can make it far too light.", "The remaining notes are on the crystal's structure and ground state.", "r²SCAN can choose the wrong magnetic order, or give one to a crystal that really has none."], "caution": "Some of these results are doubtful; see the notes after them.", "structure": {"cell": {"a": 3.822, "c": 23.29}, "sites": [["Ce", "4e", 0, 0, 0.3388], ["Fe", "4e", 0, 0, 0.0755], ["O", "2a", 0, 0, 0], ["O", "8g", 0, 0.5, 0.1042], ["S", "4e", 0, 0, 0.2102]], "relaxed_in": "r²SCAN", "starting_structure": "a calculated one from the Alexandria database"}, "values": {"electron_mass_mₑ": 4.0, "electron_masses_by_direction_mₑ": {"in the ab plane": 2.7, "along c": "over 50"}, "electron_density_of_states_mass_mₑ": 4.2, "effective_density_of_conduction_states_at_300_K_per_cm3": 2.1e+20, "distance_to_the_next_conduction_band_of_its_spin_eV": 0.07, "hole_mass_mₑ": 0.92, "hole_masses_by_direction_mₑ": {"in the ab plane": 0.62, "along c": 41}, "hole_density_of_states_mass_mₑ": 2.9, "effective_density_of_valence_states_at_300_K_per_cm3": 1.2e+20, "distance_to_the_next_valence_band_of_its_spin_eV": 0.0}, "ground_state": {"method": "r²SCAN", "program": "dft", "energy_above_hull_meV_per_atom": 130, "magnetic_order": "antiferromagnetic"}, "notes_on_the_results": {"notes": ["Electrons: 2.67 mₑ in the ab plane and 11000 along c, with a harmonic mean of 4.00. Their density-of-states mass, with all bands and valleys, is 4.16 mₑ. At the edge's own wavevector, the next band of its spin lies 0.12 eV higher. Among the states within 0.1 eV of the edge, that vertical distance falls to about 0.07 eV.", "Two bands of one spin meet at the valence top, to within 5 meV.", "The gap of these bands, 0.65 eV, is well under HSE06's, 1.27, but HSE06 can overstate the gaps of such compounds, so either may be the nearer.", "The conduction band may be cerium's 4f, which r²SCAN misplaces.", "The magnetic cell is twice as large as the crystal's primitive cell. That folds the bands, so the next band can be the same one, brought from another wavevector.", "The remaining notes are on the crystal's structure and ground state.", "Without a U, the gap in r²SCAN of a compound with moments on an open d shell can be several times too narrow."], "on_the_method": {"known_error": "We have no test on magnets or on bands as narrow as its electrons', whose masses depend strongly on the functional, and whose real carriers often hop as small polarons."}}, "run_times": {"this_property": ["r²SCAN single point with band energies, 7 runs (22 atoms, 128 k-points, spin-polarised): from 12 s (bands at 1 k-point) to 2.0 min (bands at 320 k-points) on 16 vCPUs, summing to 6.1 min.", "BoltzTraP2, band interpolation and Boltzmann transport (22 atoms, 50 bands, 745 irreducible k-points): 32 s on 4 vCPUs (AMD EPYC).", "Together these used 99 vCPU-minutes."]}}